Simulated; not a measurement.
{"material": "amorphous C₄₉H₂₄Si₁₇N₁₀ at 1.893 g/cm³", "family": "covalent amorphous films", "design": {"base": "C", "second": "N", "second_percent": 10, "third": "Si", "third_percent": 17, "fourth": "H", "fourth_percent": 24, "packing": 70}, "nominal_atomic_percent": {"C": 49.0, "H": 24.0, "N": 10.0, "Si": 17.0}, "method": "One cell of this glass, which learned potentials quenched from the melt and DFT then relaxed. One cell's values scatter about the glass's. Springs hindered gas molecules from forming while it was hot, and where there is Si they also hinder any O from bonding to C or H. The density is an input. So fast a quench leaves far more dangling bonds than a real film has, and the composition may really crystallise or unmix. VASP then calculated the cells in r²SCAN+rVV10 at one k-point, without spin. A cell counts as relaxed if no force is over 0.15 eV/Å. A learned potential proposes how the ions follow a strain or a field, and directions in which it slides are pinned. That can leave one cell's modulus a fifth too high. The moduli are Voigt's averages, an upper bound. Neighbours are counted within 0.4 Å of the sum of their covalent radii but not across four-membered rings, and their means are over the atoms other than hydrogen. The mean bond length averages each kind of bond's median, and leaves out bonds to hydrogen. The formation energy is from the elements' crystals and molecules, whose runs had their own cutoff and k-meshes, with no correction. The electrons' responses are plain r²SCAN's. The spectrum is of independent electrons on a finer mesh, with the empty bands raised by HSE06's shift. The index is at 633 nm, from ε∞ in a finite field, with that spectrum's dispersion. A defect's absorption can pull a cell's index below √ε∞.", "check_against_measurements": {"summary": "Against measurements on deposited films, at their measured densities, this method's mean error, and its root-mean-square error in a change, were: Young's modulus 15% high and 31% (9 cases, and 4 with no value); index 31% high and 76% (10 cases, and 7 with no value); dielectric constant κ 4% low and 23% (13 cases, and 1 with no value). Over amorphous materials of all sorts, they were 1% high and 2% for 50 bond lengths, and 1% high and 13% for 53 coordination numbers. The index did no better than predicting no change. No formation energy or thermal conductivity was compared.", "properties": {"Young's modulus": {"bar": "missed, with an error in a change of 31%, against a bar of 22% and 143% for predicting no change", "least_change_taken_as_resolved": "37%"}, "dielectric constant κ": {"bar": "missed, with an error in a change of 23%, against a bar of 15% and 40% for predicting no change", "least_change_taken_as_resolved": "27%"}, "mean bond length": {"bar": "missed, with an error in a change of 2.7% among films, against a bar of 2% and 22% for predicting no change", "least_change_taken_as_resolved": "4%"}, "mean coordination number": {"bar": "missed, with an error in a change of 13% (15% among films), against a bar of 10% and 69% for predicting no change", "least_change_taken_as_resolved": "17%"}}, "failed": {"refractive index": "an error in a change of 76%, against a bar of 3.5% and 18% for predicting no change"}}, "atoms_in_the_cell": {"C": 60, "H": 30, "N": 12, "Si": 21}, "density_g_per_cm3": 1.893, "youngs_modulus_gpa": 107.175, "mean_coordination": 3.333, "mean_bond_length_angstrom": 1.669, "formation_energy_ev_per_atom": 0.104, "pressure_gpa": -2.193, "bulk_modulus_gpa": 66.486, "shear_modulus_gpa": 43.52, "failures": [], "structure_from_the_learned_potential": {"cubic_cell_side_angstrom": 10.979, "positions_angstrom": {"C": [[8.5, 0.179, 9.724], [3.181, 8.648, 9.678], [0.296, 5.721, 1.537], [3.422, 6.64, 0.577], [5.698, 0.041, 4.853], [9.191, 1.434, 9.939], [1.094, 3.605, 8.511], [7.166, 1.639, 1.932], [4.651, 3.982, 3.407], [3.327, 4.463, 8.781], [1.778, 5.193, 10.474], [8.566, 7.213, 0.629], [9.092, 3.236, 4.204], [9.053, 8.324, 1.524], [10.809, 3.184, 9.199], [5.027, 0.164, 2.107], [10.407, 3.869, 3.982], [5.295, 4.616, 2.432], [3.73, 3.988, 7.541], [1.057, 4.747, 0.64], [4.59, 0.092, 0.644], [7.851, 1.615, 5.723], [6.66, 0.388, 3.928], [8.184, 6.239, 7.754], [2.388, 7.494, 9.554], [5.949, 5.01, 6.509], [7.366, 7.459, 0.091], [2.683, 10.556, 2.743], [6.255, 0.707, 2.595], [0.478, 3.424, 4.786], [4.03, 10.725, 3.106], [5.969, 0.106, 6.33], [4.316, 4.397, 4.747], [5.281, 4.025, 7.46], [10.376, 10.347, 6.24], [7.249, 10.972, 10.213], [0.784, 2.035, 0.846], [5.19, 5.396, 5.296], [4.543, 10.971, 6.884], [3.645, 10.454, 5.745], [6.838, 2.55, 0.936], [6.265, 9.973, 10.005], [8.017, 0.651, 4.464], [3.208, 3.641, 5.24], [0.232, 3.241, 6.175], [2.735, 3.663, 6.586], [2.027, 4.383, 9.283], [2.521, 6.473, 10.528], [8.875, 2.683, 5.591], [10.821, 8.091, 4.514], [1.364, 3.428, 7.102], [9.808, 3.076, 6.569], [4.209, 8.774, 10.586], [10.318, 1.738, 9.21], [5.091, 9.956, 10.696], [1.404, 7.381, 8.447], [4.455, 7.641, 0.501], [4.373, 10.747, 4.509], [6.86, 1.353, 6.663], [2.452, 9.868, 6.072]], "H": [[8.663, 9.299, 1.232], [2.996, 9.469, 8.997], [7.065, 8.491, 0.262], [1.131, 1.355, 0.063], [0.677, 6.742, 1.431], [10.141, 8.4, 1.596], [2.414, 10.156, 1.771], [6.464, 9.172, 9.294], [5.712, 5.608, 2.578], [6.913, 4.58, 6.172], [6.903, 0.742, 10.893], [10.321, 9.81, 7.193], [4.465, 10.368, 7.786], [0.601, 6.685, 8.685], [10.467, 10.673, 1.261], [10.808, 0.997, 8.582], [2.339, 9.763, 7.149], [2.943, 1.15, 9.833], [4.177, 0.991, 7.151], [8.951, 10.423, 9.057], [4.949, 7.888, 1.441], [4.347, 2.951, 3.199], [4.379, 7.762, 4.202], [3.463, 5.914, 1.378], [6.367, 8.482, 3.006], [3.531, 10.828, 0.737], [8.258, 3.9, 3.921], [0.967, 8.352, 8.217], [10.46, 0.434, 6.449], [1.89, 7.022, 7.532]], "N": [[5.562, 6.543, 8.863], [9.439, 8.46, 4.387], [0.334, 6.934, 4.235], [6.783, 7.693, 3.498], [9.066, 5.495, 7.969], [8.992, 5.967, 2.893], [3.767, 2.88, 0.692], [5.706, 4.887, 10.696], [7.757, 3.334, 8.921], [6.162, 7.885, 6.251], [9.248, 4.055, 0.443], [5.362, 2.068, 9.418]], "Si": [[10.858, 3.447, 0.065], [2.2, 3.152, 1.48], [0.828, 9.731, 5.187], [5.89, 6.595, 10.551], [8.477, 7.589, 3.164], [10.795, 0.928, 2.014], [6.307, 2.552, 8.139], [2.066, 2.85, 3.982], [5.334, 3.678, 0.888], [5.043, 4.848, 9.121], [9.394, 5.636, 1.184], [4.202, 1.596, 10.497], [8.79, 1.658, 3.022], [6.982, 9.423, 6.534], [8.855, 9.927, 5.252], [5.612, 7.151, 4.712], [6.373, 6.636, 7.393], [1.364, 0.433, 3.652], [9.287, 3.667, 8.215], [8.13, 2.924, 10.622], [10.636, 5.604, 3.33]]}}, "structure_relaxed_by_dft": {"cubic_cell_side_angstrom": 10.979, "positions_angstrom": {"C": [[8.507, 0.175, 9.74], [3.223, 8.635, 9.682], [0.284, 5.755, 1.509], [3.436, 6.643, 0.615], [5.733, 0.002, 4.867], [9.194, 1.437, 9.933], [1.085, 3.626, 8.492], [7.193, 1.619, 1.944], [4.613, 4.03, 3.376], [3.324, 4.468, 8.737], [1.801, 5.179, 10.468], [8.526, 7.239, 0.638], [9.076, 3.266, 4.198], [9.039, 8.347, 1.514], [10.777, 3.225, 9.18], [5.033, 0.169, 2.125], [10.405, 3.876, 3.986], [5.384, 4.578, 2.433], [3.724, 3.998, 7.504], [1.051, 4.765, 0.644], [4.588, 0.104, 0.657], [7.858, 1.62, 5.721], [6.686, 0.352, 3.942], [8.188, 6.307, 7.77], [2.443, 7.476, 9.562], [5.96, 4.994, 6.497], [7.294, 7.477, 0.163], [2.69, 10.46, 2.756], [6.269, 0.7, 2.613], [0.474, 3.385, 4.766], [4.045, 10.688, 3.114], [5.992, 0.099, 6.343], [4.318, 4.382, 4.735], [5.279, 4.003, 7.43], [10.355, 10.32, 6.286], [7.233, 0.03, 10.193], [0.759, 2.028, 0.832], [5.217, 5.354, 5.266], [4.548, 0.018, 6.884], [3.663, 10.452, 5.749], [6.828, 2.512, 0.939], [6.257, 9.989, 10.008], [8.062, 0.643, 4.471], [3.202, 3.598, 5.224], [0.213, 3.214, 6.17], [2.726, 3.636, 6.557], [2.02, 4.398, 9.263], [2.563, 6.445, 10.536], [8.854, 2.702, 5.581], [10.838, 8.135, 4.512], [1.352, 3.421, 7.094], [9.806, 3.063, 6.557], [4.224, 8.773, 10.635], [10.307, 1.759, 9.194], [5.103, 9.966, 10.727], [1.465, 7.358, 8.44], [4.395, 7.692, 0.591], [4.398, 10.709, 4.516], [6.869, 1.334, 6.656], [2.447, 9.898, 6.076]], "H": [[8.622, 9.32, 1.236], [3.055, 9.447, 8.984], [6.959, 8.493, 0.361], [1.073, 1.331, 0.045], [0.652, 6.786, 1.409], [10.13, 8.43, 1.575], [2.445, 10.211, 1.725], [6.474, 9.181, 9.31], [5.961, 5.489, 2.581], [6.937, 4.581, 6.163], [6.858, 0.817, 10.819], [10.284, 9.732, 7.212], [4.461, 10.414, 7.803], [0.615, 6.727, 8.709], [10.414, 10.685, 1.247], [10.817, 1.027, 8.566], [2.319, 9.826, 7.16], [2.932, 1.116, 9.805], [4.177, 1.028, 7.117], [8.978, 10.391, 9.117], [4.958, 7.884, 1.505], [4.193, 3.052, 3.122], [4.353, 7.697, 4.14], [3.49, 5.914, 1.419], [6.398, 8.578, 3.091], [3.524, 10.839, 0.757], [8.249, 3.939, 3.914], [1.105, 8.344, 8.14], [10.419, 0.4, 6.549], [1.938, 6.904, 7.558]], "N": [[5.555, 6.503, 8.873], [9.451, 8.492, 4.371], [0.339, 6.963, 4.235], [6.792, 7.714, 3.472], [9.055, 5.521, 7.931], [8.99, 5.983, 2.891], [3.728, 2.878, 0.686], [5.683, 4.852, 10.711], [7.728, 3.344, 8.909], [6.139, 7.85, 6.21], [9.245, 4.072, 0.427], [5.322, 2.171, 9.433]], "Si": [[10.852, 3.458, 0.046], [2.163, 3.142, 1.475], [0.816, 9.769, 5.21], [5.912, 6.535, 10.538], [8.49, 7.614, 3.173], [10.8, 0.914, 2.025], [6.287, 2.544, 8.115], [2.047, 2.824, 3.963], [5.328, 3.623, 0.899], [5.043, 4.769, 9.119], [9.371, 5.65, 1.179], [4.173, 1.597, 10.489], [8.798, 1.645, 3.017], [7.006, 9.372, 6.625], [8.821, 9.947, 5.276], [5.618, 7.13, 4.663], [6.345, 6.642, 7.382], [1.379, 0.375, 3.633], [9.259, 3.688, 8.188], [8.117, 2.93, 10.622], [10.656, 5.632, 3.322]]}}, "run_times": ["melt and quenches on learned NEPs in LAMMPS, and an anneal on PET-MAD-S 1.6, 6 runs (118 to 123 atoms): 3,474 to 4,091 s each on 4 vCPUs (Intel Xeon).", "r²SCAN+rVV10 relaxation in VASP, 6 runs (118 to 123 atoms): 332 to 1,405 s each on 16 vCPUs (AMD EPYC, Intel Xeon).", "r²SCAN response to a field in VASP, with no result, 2 runs: 61 to 2,512 s each on 16 vCPUs (Intel Xeon).", "r²SCAN+rVV10 elastic constants in VASP, 6 runs (118 to 123 atoms): 622 to 1,808 s each on 16 vCPUs (AMD EPYC, Intel Xeon).", "HSE06 levels in VASP, 4 runs (118 to 123 atoms): 83 to 126 s each on 16 vCPUs (AMD EPYC, Intel Xeon).", "r²SCAN optical spectrum in VASP, 4 runs (118 to 123 atoms): 294 to 738 s each on 16 vCPUs (Intel Xeon).", "r²SCAN response to a field in VASP, 2 runs (118 to 123 atoms): 1,081 to 1,353 s each on 16 vCPUs (Intel Xeon).", "r²SCAN+rVV10 force constants in VASP, 2 runs (118 to 123 atoms): 641 to 894 s each on 16 vCPUs (AMD EPYC).", "a step, with no result: 10,298 s on 16 vCPUs (AMD EPYC)."]}